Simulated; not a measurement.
{"formula": "Na2WO4", "space_group": "Fd-3m", "property": "relaxed structure and ground state", "method": {"name": "PBEsol", "program": "VASP 6.6.1", "in_general": "The crystal is relaxed with density functional theory in VASP, a plane-wave PAW code, using PBEsol, a GGA functional, with spin. DFT starts from a learned potential's guess (PET-MAD or PET-OMat) where that lies near the starting structure, and from the starting structure too where the guess goes far. A few collinear magnetic orders are tried wherever a moment survives, and the relaxation keeps the starting symmetry unless such an order lowers it. All this is at 0 K, for perfectly ordered crystals, without zero-point energy, spin–orbit coupling, a Hubbard U or long-range dispersion forces. VASP gives the energies, forces and stresses, and our own optimiser moves the atoms and the cell, with the stress corrected for the finite cutoff."}, "structure": {"origin_choice": 2, "cell": {"a": 9.12}, "sites": [["Na", "16c", 0, 0, 0], ["W", "8b", 0.375, 0.375, 0.375], ["O", "32e", 0.2617, 0.2617, 0.2617]], "relaxed_in": "PBEsol", "starting_structure": "a measured one from the Crystallography Open Database", "before_relaxation": {"space_group": "Fd-3m", "origin_choice": 2, "cell": {"a": 9.13}, "sites": [["Na", "16c", 0, 0, 0], ["W", "8b", 0.375, 0.375, 0.375], ["O", "32e", 0.2622, 0.2622, 0.2622]]}}, "values": {"volume_Å3_per_atom": 13.55, "density_g_per_cm3": 5.15, "formation_energy_eV_per_atom": -2.171, "band_gap_eV": 4.96, "least_direct_gap_eV": 4.96, "magnetic_order": "none"}, "measured": ["Measured at 298 K: a = 9.130 Å (Fortes, Acta Crystallographica E, 2015; COD 2240656). The relaxed volume is 0.3% smaller. In the measured cell, the relaxed fractional coordinates put every atom within 0.01 Å of its measured place."], "notes_on_the_results": {"notes": ["Relaxed Na₂WO₄: space group Fd-3m, 14 atoms in the primitive cell, 13.55 Å³ per atom, 5.15 g/cm³", "Neighbours: Na has 6 O at 2.39 Å [NaO₆ octahedron, angles 85 to 95°]. W has 4 O at 1.79 Å [WO₄ tetrahedron]. O has 1 W at 1.79 Å and 3 Na at 2.39 Å. The shortest Na–Na distance is 3.22 Å, Na–W 3.78 Å and W–W 3.95 Å.", "Formation energy: −2.171 eV per atom, from bcc Na (space group Im-3m), bcc W (space group Im-3m) and O₂ molecules.", "Magnetism: no moments survive from a start with parallel spins.", "Band gap (PBEsol): 4.96 eV, direct, at Γ."]}, "run_times": {"this_calculation": ["VASP, PBEsol single point, 2 runs (14 atoms): 27 s (3×3×3 k-mesh, spin-polarised, light settings) and 37 s (5×5×5 k-mesh) on 16 vCPUs (AMD EPYC).", "The learned potential PET-OMat, finite-difference Hessian to precondition DFT's relaxation (14 atoms): 9 s on 4 vCPUs (AMD EPYC).", "VASP, PBEsol relaxation (14 atoms, 3×3×3 k-mesh, 3 steps): 48 s on 16 vCPUs (AMD EPYC).", "VASP, PBEsol single point with band energies (14 atoms, 4×4×4 k-mesh, bands at 34 k-points): 54 s on 16 vCPUs (AMD EPYC).", "Together these used 45 vCPU-minutes."]}}